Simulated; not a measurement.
{"formula": "Zr2V4Sn3C3", "space_group": "C2/c", "property": "Bader charges", "method": {"name": "r²SCAN, with Bader's analysis of the density", "program": "our DFT code", "known_error": "In our tests on over 100 crystals, our DFT code's and VASP's mean charges of an element differed by 0.01 e in the median, and by about 0.3 e at most, in perchlorates, where our DFT code's match a calculation with all the electrons."}, "notes": ["A Bader charge is not an oxidation state: in a salt it's usually smaller, and in an alloy it also counts how the atoms share the space.", "Our own script averages the atoms' charges, and gives any maximum of the density on a bond between two like atoms of a non-metal or metalloid to those atoms.", "Electrons between the atoms, as in an electride, count as an atom's unless the density has a maximum there.", "The values leave out spin–orbit coupling."], "caution": "The crystal's structure or ground state is in some doubt; see the notes after the results.", "values": {"mean_charges_e": {"Zr": 1.67, "V": 1.2, "Sn": -0.75, "C": -1.96}, "mean_basin_volumes_Å3": {"Zr": 13.3, "V": 10.3, "Sn": 24.9, "C": 12.8}}, "structure": {"cell": {"a": 9.646, "b": 5.575, "c": 13.808, "beta": 103.47}, "sites": [["Zr", "8f", 0.05, 0.0816, 0.9058], ["V", "8f", 0.108, 0.4143, 0.0721], ["V", "8f", 0.2267, 0.4188, 0.4279], ["Sn", "4e", 0, 0.5343, 0.25], ["Sn", "8f", 0.1918, 0.1079, 0.2507], ["C", "4c", 0.25, 0.25, 0], ["C", "8f", 0.0857, 0.2573, 0.4999]], "relaxed_in": "r²SCAN", "starting_structure": "a calculated one from the Open Quantum Materials Database"}, "ground_state": {"method": "r²SCAN", "program": "our DFT code", "energy_above_hull_meV_per_atom": 72, "magnetic_order": "antiferromagnetic"}, "notes_on_the_results": {"notes": ["The remaining notes are on the crystal's structure and ground state.", "Only some starts reach its moments, and DFT often gives such a metal moments that the real one lacks, so this one's may not be real."]}, "run_times": {"this_property": ["Our DFT code, r²SCAN single point with Bader charges (24 atoms, 240 k-points, spin-polarised): 9.3 min on 16 vCPUs (Intel Xeon)."]}}